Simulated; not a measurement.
{"formula": "MnCu2Au2", "space_group": "C2/m", "property": "magnetic moments under pressure", "method": {"name": "r²SCAN, from cells of slightly less and more volume with the shape and atoms relaxed, at 0 K", "program": "dft", "known_error": "In our tests of r²SCAN on three strongly magnetic metals, the net moment's fall with pressure was within 12% of the measured one in two of them, but three times too small in YFe₂, and in 29 crystals whose d ln m/d ln V was 1 or more, another meta-GGA found no magnetic order in half, and typically differed by a factor of two in the rest."}, "notes": ["The values leave out spin–orbit coupling.", "The remaining notes are on the crystal's structure and ground state.", "r²SCAN can give a metal moments that are too large, or that the real one lacks, and can choose the wrong order."], "structure": {"cell": {"a": 8.663, "b": 3.85, "c": 6.163, "beta": 134.56}, "sites": [["Mn", "2a", 0, 0, 0], ["Cu", "4i", 0.1972, 0, 0.5929], ["Au", "4i", 0.4117, 0, 0.2053]], "relaxed_in": "r²SCAN", "starting_structure": "a calculated one from the Alexandria database"}, "values": {"log_moment_slope_with_log_volume": 0.29, "hydrostatic_bulk_modulus_GPa": 142}, "ground_state": {"method": "r²SCAN", "program": "dft", "energy_above_hull_meV_per_atom": 35, "magnetic_order": "ferromagnetic"}, "notes_on_the_results": {"notes": ["With 2% less and more volume (steps of 0.02 in ln V), and the shape and atoms relaxed, in the same magnetic order, the pressure changes by +3.00 and −2.69 GPa, which is a bulk modulus of 142 GPa. Each 1% of volume changes a by 0.31%, b by 0.35% and c by 0.35%, and the angles too.", "The integral of the spin density's size, which is 0.95 μB per atom, changes by −0.60% when squeezed and by +0.58% when stretched, so d ln m/d ln V is 0.29. The net moment changes by −0.030 and +0.031 μB per formula unit."]}, "run_times": {"this_property": ["r²SCAN relaxation in a fixed cell, 9 runs (5 atoms, 1,215 k-points, spin-polarised): from 14 s (1 step) to 30 s (3 steps) on 16 vCPUs (AMD EPYC), summing to 3.5 min."]}}